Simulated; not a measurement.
{"material": "amorphous Si₄₉H₂₄N₁₅C₁₂ at 2.322 g/cm³", "family": "covalent amorphous films", "design": {"base": "Si", "second": "N", "second_percent": 15, "third": "C", "third_percent": 12, "fourth": "H", "fourth_percent": 24, "packing": 96}, "nominal_atomic_percent": {"C": 12.0, "H": 24.0, "N": 15.0, "Si": 49.0}, "method": "One cell of this glass, which learned potentials quenched from the melt and DFT then relaxed. One cell's values scatter about the glass's. Springs hindered gas molecules from forming while it was hot, and where there is Si they also hinder any O from bonding to C or H. The density is an input. So fast a quench leaves far more dangling bonds than a real film has, and the composition may really crystallise or unmix. VASP then calculated the cells in r²SCAN+rVV10 at one k-point, without spin. A cell counts as relaxed if no force is over 0.15 eV/Å. A learned potential proposes how the ions follow a strain or a field, and directions in which it slides are pinned. That can leave one cell's modulus a fifth too high. The moduli are Voigt's averages, an upper bound. Neighbours are counted within 0.4 Å of the sum of their covalent radii but not across four-membered rings, and their means are over the atoms other than hydrogen. The mean bond length averages each kind of bond's median, and leaves out bonds to hydrogen. The formation energy is from the elements' crystals and molecules, whose runs had their own cutoff and k-meshes, with no correction. The electrons' responses are plain r²SCAN's. The spectrum is of independent electrons on a finer mesh, with the empty bands raised by HSE06's shift. The index is at 633 nm, from ε∞ in a finite field, with that spectrum's dispersion. A defect's absorption can pull a cell's index below √ε∞.", "check_against_measurements": {"summary": "Against measurements on deposited films, at their measured densities, this method's mean error, and its root-mean-square error in a change, were: Young's modulus 15% high and 31% (9 cases, and 4 with no value); index 31% high and 76% (10 cases, and 7 with no value); dielectric constant κ 4% low and 23% (13 cases, and 1 with no value). Over amorphous materials of all sorts, they were 1% high and 2% for 50 bond lengths, and 1% high and 13% for 53 coordination numbers. The index did no better than predicting no change. No formation energy or thermal conductivity was compared.", "properties": {"Young's modulus": {"bar": "missed, with an error in a change of 31%, against a bar of 22% and 143% for predicting no change", "least_change_taken_as_resolved": "37%"}, "dielectric constant κ": {"bar": "missed, with an error in a change of 23%, against a bar of 15% and 40% for predicting no change", "least_change_taken_as_resolved": "27%"}, "mean bond length": {"bar": "missed, with an error in a change of 2.7% among films, against a bar of 2% and 22% for predicting no change", "least_change_taken_as_resolved": "4%"}, "mean coordination number": {"bar": "missed, with an error in a change of 13% (15% among films), against a bar of 10% and 69% for predicting no change", "least_change_taken_as_resolved": "17%"}}, "failed": {"refractive index": "an error in a change of 76%, against a bar of 3.5% and 18% for predicting no change"}}, "atoms_in_the_cell": {"C": 14, "H": 28, "N": 18, "Si": 58}, "density_g_per_cm3": 2.322, "youngs_modulus_gpa": 130.029, "mean_coordination": 3.789, "mean_bond_length_angstrom": 1.984, "formation_energy_ev_per_atom": -0.161, "pressure_gpa": -0.683, "bulk_modulus_gpa": 80.697, "shear_modulus_gpa": 52.795, "failures": [], "structure_from_the_learned_potential": {"cubic_cell_side_angstrom": 11.411, "positions_angstrom": {"C": [[2.457, 1.738, 0.692], [11.385, 11.248, 1.719], [5.909, 6.203, 7.148], [5.432, 0.553, 7.62], [7.5, 5.366, 4.527], [1.537, 4.534, 8.58], [2.831, 1.282, 9.083], [8.52, 4.658, 8.738], [7.964, 7.649, 8.834], [4.758, 11.165, 10.994], [5.219, 7.085, 4.34], [7.409, 1.783, 4.972], [3.794, 6.824, 9.375], [6.13, 5.29, 9.974]], "H": [[1.963, 3.289, 4.801], [1.208, 1.76, 3.284], [11.337, 8.907, 0.123], [6.642, 1.629, 4.202], [6.868, 0.14, 2.559], [5.093, 1.462, 1.783], [2.475, 10.172, 4.709], [4.341, 11.278, 5.163], [2.881, 4.88, 3.283], [5.317, 4.51, 3.049], [6.286, 3.113, 1.097], [7.911, 3.423, 2.677], [9.729, 2.348, 3.588], [2.193, 2.7, 6.808], [4.167, 2.973, 3.972], [5.988, 9.952, 5.918], [11.311, 9.673, 9.305], [3.996, 2.042, 5.889], [0.828, 5.818, 4.149], [0.188, 5.325, 1.879], [1.418, 7.981, 10.232], [4.058, 3.637, 1.668], [0.415, 3.316, 10.827], [1.821, 4.374, 1.221], [1.654, 5.985, 10.866], [11.354, 3.665, 4.731], [7.267, 0.096, 10.045], [0.572, 10.398, 5.497]], "N": [[6.31, 3.465, 6.519], [5.513, 8.973, 8.286], [8.111, 1.69, 7.807], [3.071, 11.378, 2.477], [10.648, 2.646, 8.474], [0.192, 0.832, 10.231], [7.872, 8.039, 5.792], [3.817, 5.015, 5.679], [3.546, 7.883, 6.612], [10.304, 8.834, 6.783], [3.467, 4.206, 10.651], [7.96, 10.243, 7.631], [2.02, 10.558, 11.304], [9.175, 3.634, 6.171], [9.679, 0.161, 5.952], [9.981, 9.526, 4.055], [5.543, 2.337, 10.133], [4.244, 3.782, 8.151]], "Si": [[9.021, 0.223, 7.593], [3.968, 0.644, 6.366], [9.324, 7.447, 10.108], [4.909, 3.912, 9.74], [8.582, 8.621, 7.277], [9.855, 10.857, 2.889], [4.699, 0.968, 9.43], [0.371, 5.555, 7.35], [9.095, 3.14, 7.827], [6.67, 6.791, 5.557], [6.201, 10.266, 7.343], [10.549, 10.105, 5.594], [0.962, 9.81, 1.032], [2.042, 0.152, 7.631], [6.675, 1.782, 6.817], [1.871, 0.805, 10.619], [7.78, 4.516, 10.491], [6.757, 6.821, 1.31], [2.282, 8.954, 7.377], [9.281, 3.063, 2.219], [3.198, 3.992, 4.419], [3.606, 6.753, 5.259], [1.59, 0.894, 2.153], [2.648, 3.088, 8.147], [3.146, 9.908, 3.406], [10.539, 4.56, 5.597], [1.912, 8.173, 2.345], [7.622, 3.685, 5.369], [0.402, 7.832, 6.586], [6.583, 10.556, 10.976], [9.31, 5.949, 4.147], [7.151, 5.933, 8.504], [8.681, 1.424, 0.685], [10.139, 5.213, 2.088], [8.742, 6.077, 0.481], [10.35, 9.493, 10.426], [5.077, 8.589, 3.217], [0.064, 3.843, 9.486], [3.999, 0.711, 1.152], [6.517, 8.568, 9.687], [7.273, 8.684, 2.539], [10.142, 5.596, 9.024], [11.104, 0.945, 8.559], [6.105, 5.74, 3.28], [5.256, 6.828, 10.708], [4.69, 7.475, 7.839], [2.927, 3.534, 0.731], [9.049, 0.964, 4.568], [5.023, 4.567, 6.843], [2.58, 5.467, 9.83], [1.397, 7.166, 4.422], [6.876, 2.569, 11.251], [7.781, 10.792, 1.652], [10.512, 0.241, 0.021], [2.694, 8.315, 9.543], [8.798, 8.225, 4.24], [3.564, 9.726, 11.083], [3.993, 7.921, 1.207]]}}, "structure_relaxed_by_dft": {"cubic_cell_side_angstrom": 11.411, "positions_angstrom": {"C": [[2.475, 1.748, 0.701], [11.364, 11.277, 1.715], [5.892, 6.2, 7.145], [5.428, 0.561, 7.621], [7.51, 5.355, 4.5], [1.518, 4.549, 8.585], [2.845, 1.289, 9.093], [8.505, 4.668, 8.738], [7.936, 7.652, 8.85], [4.753, 11.154, 10.993], [5.197, 7.042, 4.327], [7.41, 1.783, 4.963], [3.766, 6.828, 9.342], [6.111, 5.305, 9.982]], "H": [[1.921, 3.256, 4.876], [1.225, 1.778, 3.309], [11.326, 8.838, 0.15], [6.626, 1.642, 4.207], [6.909, 0.097, 2.651], [5.118, 1.442, 1.792], [2.532, 10.172, 4.746], [4.379, 11.335, 5.15], [2.8, 4.839, 3.3], [5.299, 4.449, 3.086], [6.332, 3.065, 1.144], [8.05, 3.389, 2.739], [10.025, 2.37, 3.4], [2.143, 2.663, 6.846], [4.114, 2.954, 3.973], [6.003, 9.975, 5.892], [11.342, 9.642, 9.308], [4.012, 2.1, 5.91], [0.758, 5.822, 4.132], [0.233, 5.413, 1.847], [1.398, 7.988, 10.177], [4.079, 3.669, 1.662], [0.398, 3.322, 10.865], [1.81, 4.367, 1.216], [1.664, 6.006, 10.888], [11.378, 3.703, 4.737], [7.208, 0.109, 9.971], [0.589, 10.454, 5.521]], "N": [[6.298, 3.472, 6.492], [5.496, 8.971, 8.259], [8.119, 1.698, 7.796], [3.056, 11.37, 2.469], [10.64, 2.668, 8.488], [0.211, 0.839, 10.215], [7.88, 8.008, 5.802], [3.779, 5.006, 5.687], [3.532, 7.909, 6.588], [10.309, 8.81, 6.793], [3.45, 4.201, 10.627], [7.963, 10.237, 7.63], [1.996, 10.551, 11.299], [9.18, 3.654, 6.171], [9.64, 0.115, 5.939], [10.016, 9.486, 4.077], [5.556, 2.349, 10.149], [4.248, 3.769, 8.147]], "Si": [[9.01, 0.222, 7.587], [3.98, 0.692, 6.353], [9.311, 7.453, 10.122], [4.908, 3.919, 9.738], [8.573, 8.604, 7.286], [9.851, 10.805, 2.874], [4.715, 0.963, 9.448], [0.356, 5.556, 7.357], [9.09, 3.158, 7.827], [6.653, 6.772, 5.551], [6.196, 10.265, 7.333], [10.572, 10.083, 5.599], [0.934, 9.835, 1.042], [2.074, 0.158, 7.636], [6.667, 1.793, 6.815], [1.887, 0.807, 10.633], [7.769, 4.541, 10.504], [6.751, 6.787, 1.312], [2.285, 8.988, 7.365], [9.397, 3.048, 2.185], [3.14, 3.964, 4.446], [3.589, 6.748, 5.252], [1.588, 0.919, 2.156], [2.644, 3.099, 8.162], [3.156, 9.911, 3.414], [10.537, 4.584, 5.592], [1.9, 8.207, 2.354], [7.629, 3.689, 5.357], [0.421, 7.831, 6.598], [6.597, 10.567, 10.955], [9.317, 5.952, 4.101], [7.115, 5.937, 8.515], [8.657, 1.402, 0.679], [10.187, 5.232, 2.047], [8.749, 6.092, 0.498], [10.386, 9.492, 10.439], [5.074, 8.537, 3.181], [0.049, 3.858, 9.526], [4.009, 0.702, 1.162], [6.469, 8.577, 9.69], [7.269, 8.675, 2.53], [10.124, 5.608, 9.029], [11.131, 0.978, 8.544], [6.091, 5.69, 3.259], [5.225, 6.839, 10.754], [4.665, 7.474, 7.822], [2.939, 3.551, 0.728], [8.955, 0.834, 4.543], [5.01, 4.566, 6.837], [2.572, 5.489, 9.828], [1.365, 7.155, 4.412], [6.892, 2.584, 11.256], [7.776, 10.774, 1.666], [10.498, 0.287, 0.001], [2.698, 8.329, 9.531], [8.785, 8.215, 4.238], [3.551, 9.716, 11.111], [3.943, 7.899, 1.183]]}}, "run_times": ["melt and quenches on learned NEPs in LAMMPS, and an anneal on PET-MAD-S 1.6, 6 runs (118 to 123 atoms): 3,126 to 3,483 s each on 4 vCPUs (Intel Xeon).", "r²SCAN+rVV10 relaxation in VASP, 5 runs (118 to 123 atoms): 382 to 740 s each on 16 vCPUs (AMD EPYC, Intel Xeon).", "r²SCAN response to a field in VASP, with no result: 55 s on 16 vCPUs (Intel Xeon).", "r²SCAN+rVV10 elastic constants in VASP, 5 runs (118 to 123 atoms): 583 to 1,111 s each on 16 vCPUs (AMD EPYC, Intel Xeon).", "HSE06 levels in VASP, 3 runs (118 atoms): 94 to 127 s each on 16 vCPUs (AMD EPYC, Intel Xeon).", "r²SCAN optical spectrum in VASP, 3 runs (118 atoms): 544 to 735 s each on 16 vCPUs (AMD EPYC, Intel Xeon).", "r²SCAN response to a field in VASP, 2 runs (118 atoms): 1,307 to 1,913 s each on 16 vCPUs (AMD EPYC).", "r²SCAN+rVV10 force constants in VASP, 2 runs (118 atoms): 460 to 540 s each on 16 vCPUs (AMD EPYC, Intel Xeon)."]}